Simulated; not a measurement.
{"formula": "Y3Sb2Te", "space_group": "P-3m1", "property": "relaxed structure and formation energy", "method": {"name": "r²SCAN+rVV10", "program": "dft"}, "notes": ["A learned potential took the relaxation's first steps, and DFT finished it. No distortion of lower symmetry was looked for, except any that an order of spins or orbitals brings, so the crystal may be unstable against one.", "The values with spin–orbit coupling rest on a further run, with no atom moved. All the others leave it out.", "The hull is built from a list of measured and predicted phases of these elements, in the same method. Most of those were relaxed by a learned potential and then loosely by DFT, which in a few left the potential's cell as it was.", "In our tests the cohesive energies of 22 transition metals missed by 0.4 eV per atom on average, and a compound carries its elements' errors in proportion.", "The states at the Fermi level are averaged over about 0.1 eV.", "A label such as Y1 counts that element's sites, in the structure's order.", "The formation energy is relative to hcp Y (ferromagnetic in r²SCAN+rVV10, unlike the real metal; the moments lower that metal by about 40 meV per Y atom), rhombohedral Sb and trigonal Te."], "structure": {"cell": {"a": 4.363, "c": 10.705}, "sites": [["Y", "1a", 0, 0, 0], ["Y", "2d", "1/3", "2/3", 0.3236], ["Sb", "2d", "1/3", "2/3", 0.8338], ["Te", "1b", 0, 0, 0.5]], "relaxed_in": "r²SCAN+rVV10", "before_relaxation": {"source": "a calculated one from the Open Quantum Materials Database", "space_group": "P-3m1", "cell": {"a": 4.387, "c": 10.731}, "sites": [["Y", "1a", 0, 0, 0], ["Y", "2d", "1/3", "2/3", 0.3232], ["Sb", "2d", "1/3", "2/3", 0.8342], ["Te", "1b", 0, 0, 0.5]]}}, "values": {"formation_energy_eV_per_atom": -1.498, "energy_above_hull_meV_per_atom": 9, "cohesive_energy_eV_per_atom": 5.02, "band_gap_eV": 0.0, "states_at_fermi_level_per_eV_per_atom": 0.28, "unenhanced_sommerfeld_coefficient_mJ_per_K2_per_mol_of_atoms": 0.67, "density_g_per_cm3": 6.0, "volume_Å3_per_atom": 29.41, "magnetic_order": "none", "formation_energy_with_spin_orbit_eV_per_atom": -1.495, "band_gap_with_spin_orbit_eV": 0.0, "states_at_fermi_level_with_spin_orbit_per_eV_per_atom": 0.28, "dimensions_of_bonding": 3, "is_polar": false, "nearest_neighbours_Å": {"Y–Sb": 3.03, "Y–Te": 3.15}, "neighbours": {"Y1": "6 Sb at 3.08 Å [octahedron]", "Y2": "3 Sb at 3.03 Å and 3 Te at 3.15 Å", "Sb": "6 Y (3 at 3.03 and 3 at 3.08 Å) [octahedron]", "Te": "6 Y at 3.15 Å [TeY₆ octahedron]"}, "lowest_mixture_of_other_formulas": [{"formula": "Y4Sb3Te", "space_group": "Pmmm", "share_of_atoms": 0.667, "formation_energy_eV_per_atom": -1.486, "structure_is_from": "Alexandria"}, {"formula": "Y2SbTe", "space_group": "R-3m", "share_of_atoms": 0.333, "formation_energy_eV_per_atom": -1.527, "structure_is_by_analogy": true}], "energy_above_that_mixture_meV_per_atom": 2}, "notes_on_the_results": {"notes": ["Through its 3 Te, Y2 shares edges with 3 Y, and corners with 9 Y (Y–Te–Y 88 to 180°). That count leaves out Sb.", "The crystal lies 9 meV per atom above another structure of this formula, one from OQMD in space group Immm. That structure has a formation energy of −1.506 eV per atom and 29.4 Å³ per atom, and is listed with 6 atoms in its primitive cell. On its own mesh of k-points, that structure's gap is zero in r²SCAN+rVV10.", "No lower state came from starting with parallel spins."], "on_the_method": {"known_error": "On compounds with a large volume per atom in our tests, it missed measured formation enthalpies by 0.06 eV per atom and volumes by 1.7% on average. Its competing phases and elements may have used any of our builds. Put on one zero, their energies agreed within 0.13 meV per atom in nine of ten, but about one magnetic run in fifty ended in another state."}}, "run_times": {"relaxation_and_ground_state": ["The learned potential PET-MAD, first guess at the structure, which DFT may not use (6 atoms): 10 s on 4 vCPUs (Intel Xeon).", "r²SCAN+rVV10 single point, 5 runs (6 atoms): from 4 s (243 k-points, light settings) to 12 s (576 k-points) on 4 vCPUs (AMD EPYC), summing to 44 s.", "r²SCAN+rVV10 relaxation (6 atoms, 243 k-points, 5 steps): 9 s on 16 vCPUs (AMD EPYC).", "r²SCAN+rVV10 single point with band energies (6 atoms, 243 k-points, bands at 139 k-points): 4 s on 16 vCPUs (AMD EPYC).", "r²SCAN+rVV10 single point with density of states (6 atoms, 144 k-points, 1,152-point k-mesh for the density of states): 8 s on 4 vCPUs (AMD EPYC).", "r²SCAN+rVV10+SOC single point with density of states (6 atoms, 144 k-points, 1,152-point k-mesh for the density of states): 15 s on 16 vCPUs (AMD EPYC).", "Together these used 12 vCPU-minutes."]}}